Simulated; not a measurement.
{"material": "amorphous Si₀.₉Hf₀.₁O₂ on InGaP₂", "family": "amorphous insulators on silicon, germanium and other cubic channels", "design": {"channel": "InGaP2", "host": "Si", "guest": "Hf", "share": 0.1, "nitrogen": 0}, "what": "one periodic stack of amorphous Si₀.₉Hf₀.₁O₂ and InGaP₂(001), with two interfaces", "formula": "Ga24Hf5In24O108P40Si43", "method": "A stack is periodic, with two abrupt interfaces on InGaP₂(001), and has no native oxide, interlayer, hydrogen or fixed charge. Both of the channel's faces end in Ga and In. The insulator has just enough extra anions to take the electrons of the faces' cut bonds. The channel is an unstrained, ordered cell of eight atoms, and not a random alloy. The insulator was melted and quenched between the faces by the learned potential PET-MAD, with every mass set to 25 u, under restraints that keep the channel whole, its back bonds free of anions, the anions apart and the film unpolarised. Then r²SCAN relaxed it for up to about eight steps at one k-point, with the channel's inner planes held, and lined up the two sides by the potentials at their atoms. The insulator's edges are medians over 6 cells of the glass alone, which PET-MAD quenched and r²SCAN relaxed. They are from PBE0 with 1/ε∞ of exact exchange, in one snapshot of PET-MAD's zero-point and 300 K vibrations. The channel's edges are HSE06's at r²SCAN's lattice, with the valence edge raised as spin–orbit coupling raises r²SCAN's. The code is our DFT code, but for the channel's lattice and spin–orbit shift and the glass's ε∞, which are VASP's.", "check_against_measurements": {"summary": "This method failed its check, against internal photoemission from one group on 12 channels and photoemission from seven groups on silicon. Between channels, a change in the insulator's conduction edge over the channel's valence edge was 0.68 eV off (root mean square), where 0.5 was allowed and predicting no change gives 0.70. A change of insulator was 0.69 eV off for electrons, against 0.64, and 0.87 for holes, against 0.92. Without silica, both were about twice as far off as predicting no change. Against internal photoemission, the conduction edges of insulators other than silica lay 0.5 eV too low on silicon, on average, and 0.5 eV too high on germanium. Barriers for holes were 0.7 eV too high on average, and Al₂O₃'s and HfO₂'s on silicon 0.9 to 2.3 eV too high. Nine of the alloy channels weren't compared, SiGe among them. The channel's gap, which the barrier for electrons subtracts, is unchecked, as are the density, the permittivity and the bonds.", "properties": {}}, "caveats": ["The potential feels no long-range field, and it sets where the ions near the interface end up, and so the interface's dipole. Melting eight pairs again in r²SCAN moved their mean barriers by up to 0.7 eV, and the standard errors leave that out.", "A stack has a gap if r²SCAN gives it over 0.3 eV at its one k-point. The others are averaged in, and the mean is unsound if they are the majority.", "By our own rule, a cell is partly crystallised if its cations' strongest Bragg peak is over half a perfect crystal's. Glassy ones have 0.15 to 0.4 of it, and some lie between.", "The hybrid's gaps of these glasses can miss those of real films by about 2 eV either way. Silica's is 9.9 eV against a measured 8.9 (Afanas'ev and Stesmans, 2000)."], "this_stack": {"electron_barrier_ev": 4.239, "hole_barrier_ev": 3.151, "r2scan_gap_at_one_k_point_ev": 1.906}, "mean_of_all_stacks": {"electron_barrier_ev": 3.768, "hole_barrier_ev": 3.623, "percent_with_a_gap": 100.0}, "partly_crystallised": false, "strongest_bragg_peak_of_the_cations": 0.16, "mean_atom_of_the_channel_faces": {"bonds_to_insulator_anions": 2.25, "bonds_to_insulator_cations": 0.062, "bonds_along_the_face": 0.0, "share_with_under_four_bonds": 0.062}, "largest_force_left_ev_angstrom": 0.205, "quench_ps": 13.8, "structure_from_learned_potential": {"lattice_angstrom": [[11.355, 0.0, 0.0], [0.0, 11.355, 0.0], [0.0, 0.0, 33.214]], "sites_fractional": [["Ga", 0.0144, 0.9989, 0.415], ["In", 0.2702, 0.2821, 0.4392], ["Ga", 0.0348, 0.4986, 0.4258], ["In", 0.2516, 0.7486, 0.4234], ["Ga", 0.4743, 0.981, 0.4217], ["In", 0.7818, 0.2814, 0.423], ["Ga", 0.4864, 0.4975, 0.419], ["In", 0.7273, 0.7122, 0.4396], ["P", 0.1264, 0.3627, 0.3846], ["P", 0.3898, 0.1413, 0.3871], ["P", 0.1177, 0.8626, 0.3774], ["P", 0.3834, 0.6295, 0.3793], ["P", 0.6232, 0.3812, 0.3825], ["P", 0.8882, 0.1314, 0.3824], ["P", 0.6131, 0.8556, 0.3883], ["P", 0.8938, 0.6294, 0.3906], ["Ga", 0.0047, 0.2537, 0.3403], ["In", 0.2575, 0.009, 0.3434], ["Ga", 0.9945, 0.746, 0.3403], ["In", 0.2472, 0.4967, 0.3409], ["Ga", 0.5037, 0.2514, 0.3419], ["In", 0.7439, 0.9942, 0.344], ["Ga", 0.5016, 0.7506, 0.3397], ["In", 0.7609, 0.51, 0.3421], ["P", 0.1144, 0.125, 0.2991], ["P", 0.3856, 0.375, 0.2991], ["P", 0.1144, 0.625, 0.2991], ["P", 0.3856, 0.875, 0.2991], ["P", 0.6144, 0.125, 0.2991], ["P", 0.8856, 0.375, 0.2991], ["P", 0.6144, 0.625, 0.2991], ["P", 0.8856, 0.875, 0.2991], ["Ga", 0.0, 0.0, 0.2564], ["In", 0.25, 0.25, 0.2564], ["Ga", 0.0, 0.5, 0.2564], ["In", 0.25, 0.75, 0.2564], ["Ga", 0.5, 0.0, 0.2564], ["In", 0.75, 0.25, 0.2564], ["Ga", 0.5, 0.5, 0.2564], ["In", 0.75, 0.75, 0.2564], ["P", 0.1144, 0.375, 0.2137], ["P", 0.3856, 0.125, 0.2137], ["P", 0.1144, 0.875, 0.2137], ["P", 0.3856, 0.625, 0.2137], ["P", 0.6144, 0.375, 0.2137], ["P", 0.8856, 0.125, 0.2137], ["P", 0.6144, 0.875, 0.2137], ["P", 0.8856, 0.625, 0.2137], ["Ga", 0.0, 0.25, 0.1709], ["In", 0.25, 0.0, 0.1709], ["Ga", 0.0, 0.75, 0.1709], ["In", 0.25, 0.5, 0.1709], ["Ga", 0.5, 0.25, 0.1709], ["In", 0.75, 0.0, 0.1709], ["Ga", 0.5, 0.75, 0.1709], ["In", 0.75, 0.5, 0.1709], ["P", 0.1144, 0.125, 0.1282], ["P", 0.3856, 0.375, 0.1282], ["P", 0.1144, 0.625, 0.1282], ["P", 0.3856, 0.875, 0.1282], ["P", 0.6144, 0.125, 0.1282], ["P", 0.8856, 0.375, 0.1282], ["P", 0.6144, 0.625, 0.1282], ["P", 0.8856, 0.875, 0.1282], ["Ga", 0.9995, 0.0038, 0.0878], ["In", 0.2563, 0.2428, 0.0837], ["Ga", 0.9968, 0.5031, 0.0838], ["In", 0.2555, 0.7446, 0.0838], ["Ga", 0.5065, 0.9925, 0.0858], ["In", 0.7554, 0.2513, 0.0817], ["Ga", 0.5048, 0.4962, 0.087], ["In", 0.761, 0.7436, 0.0835], ["P", 0.1265, 0.3846, 0.0446], ["P", 0.3907, 0.1056, 0.0424], ["P", 0.1244, 0.8914, 0.0486], ["P", 0.396, 0.6152, 0.0438], ["P", 0.6238, 0.3913, 0.0426], ["P", 0.9066, 0.1293, 0.0412], ["P", 0.6294, 0.8798, 0.043], ["P", 0.8971, 0.6281, 0.0374], ["Ga", 0.0408, 0.2532, 0.9986], ["In", 0.2455, 0.9933, 0.9918], ["Ga", 0.0044, 0.7964, 0.0006], ["In", 0.2652, 0.494, 0.9957], ["Ga", 0.5109, 0.2476, 0.0103], ["In", 0.7867, 0.9878, 0.0003], ["Ga", 0.5284, 0.7327, 0.0043], ["In", 0.7132, 0.5631, 0.9931], ["O", 0.9721, 0.7587, 0.748], ["O", 0.0408, 0.0366, 0.6897], ["Si", 0.84, 0.9405, 0.4858], ["O", 0.3894, 0.3096, 0.9797], ["O", 0.1822, 0.1728, 0.9768], ["Si", 0.8859, 0.3858, 0.9296], ["Si", 0.9201, 0.1087, 0.6997], ["Hf", 0.5376, 0.787, 0.7669], ["O", 0.832, 0.3155, 0.891], ["O", 0.6819, 0.302, 0.8304], ["O", 0.893, 0.1946, 0.6612], ["Si", 0.3954, 0.437, 0.7316], ["Si", 0.7, 0.4964, 0.6351], ["Hf", 0.7575, 0.7023, 0.5437], ["Si", 0.0428, 0.609, 0.5722], ["O", 0.8731, 0.4248, 0.5357], ["O", 0.591, 0.771, 0.8236], ["Si", 0.7017, 0.5392, 0.7296], ["O", 0.7623, 0.5178, 0.8257], ["O", 0.5472, 0.178, 0.6044], ["Si", 0.4955, 0.0325, 0.6962], ["O", 0.7379, 0.8204, 0.665], ["Si", 0.3269, 0.6182, 0.786], ["O", 0.5819, 0.9973, 0.8458], ["O", 0.3692, 0.0656, 0.8497], ["O", 0.5051, 0.1573, 0.793], ["Si", 0.9058, 0.3939, 0.5828], ["Hf", 0.3746, 0.1646, 0.6205], ["O", 0.7528, 0.8489, 0.7482], ["O", 0.2604, 0.6516, 0.9681], ["Hf", 0.4306, 0.6728, 0.5883], ["O", 0.7866, 0.4683, 0.9488], ["O", 0.4551, 0.4936, 0.6914], ["O", 0.1594, 0.5419, 0.4587], ["O", 0.0499, 0.5363, 0.7237], ["O", 0.7189, 0.824, 0.5832], ["Si", 0.9017, 0.1505, 0.6149], ["Si", 0.2391, 0.175, 0.5247], ["Si", 0.2912, 0.0802, 0.8898], ["O", 0.3911, 0.0795, 0.7268], ["O", 0.8325, 0.5902, 0.7327], ["Si", 0.0167, 0.5936, 0.8964], ["O", 0.7505, 0.0521, 0.4803], ["Si", 0.7549, 0.3928, 0.8018], ["O", 0.1002, 0.6906, 0.6063], ["O", 0.1585, 0.0602, 0.8793], ["Si", 0.1697, 0.8138, 0.6001], ["O", 0.5772, 0.9139, 0.7097], ["Si", 0.8619, 0.6188, 0.8279], ["O", 0.9439, 0.9583, 0.8844], ["O", 0.1366, 0.5915, 0.5359], ["O", 0.9143, 0.4168, 0.4536], ["Si", 0.484, 0.1782, 0.7457], ["O", 0.1395, 0.8356, 0.8333], ["Si", 0.0724, 0.9703, 0.5288], ["O", 0.3201, 0.6729, 0.8311], ["O", 0.9303, 0.9656, 0.5221], ["O", 0.093, 0.3421, 0.7675], ["O", 0.318, 0.2054, 0.912], ["O", 0.5631, 0.6416, 0.5406], ["O", 0.1558, 0.8931, 0.6396], ["O", 0.7308, 0.6285, 0.6155], ["Si", 0.2299, 0.0033, 0.4625], ["O", 0.5413, 0.42, 0.5192], ["O", 0.7265, 0.3556, 0.48], ["O", 0.7638, 0.817, 0.4953], ["O", 0.2569, 0.4245, 0.7204], ["O", 0.117, 0.1032, 0.5359], ["O", 0.1083, 0.8779, 0.5623], ["O", 0.9956, 0.4614, 0.9112], ["Si", 0.9892, 0.2484, 0.7798], ["Si", 0.4398, 0.4512, 0.645], ["O", 0.0381, 0.1525, 0.8106], ["Si", 0.6545, 0.1429, 0.5777], ["O", 0.6365, 0.1758, 0.9833], ["O", 0.8082, 0.0168, 0.6998], ["O", 0.778, 0.5862, 0.4898], ["Si", 0.4999, 0.5519, 0.5066], ["O", 0.1343, 0.9246, 0.4869], ["Si", 0.8103, 0.9928, 0.8899], ["O", 0.4364, 0.8333, 0.9723], ["O", 0.4558, 0.9342, 0.786], ["O", 0.691, 0.423, 0.7589], ["O", 0.321, 0.1862, 0.5633], ["O", 0.9659, 0.5763, 0.7971], ["O", 0.2127, 0.1168, 0.6393], ["Si", 0.2741, 0.269, 0.9528], ["O", 0.3049, 0.7858, 0.5873], ["O", 0.612, 0.6437, 0.7394], ["O", 0.9366, 0.2881, 0.9606], ["O", 0.702, 0.4936, 0.6827], ["O", 0.38, 0.7219, 0.7582], ["O", 0.2617, 0.729, 0.4829], ["O", 0.8754, 0.8504, 0.9775], ["Si", 0.4557, 0.9077, 0.9318], ["O", 0.5677, 0.4626, 0.6212], ["O", 0.3835, 0.3232, 0.6431], ["O", 0.5693, 0.1967, 0.486], ["O", 0.9308, 0.9465, 0.7931], ["Si", 0.8758, 0.8303, 0.7756], ["O", 0.5482, 0.5938, 0.462], ["O", 0.4506, 0.3107, 0.7387], ["O", 0.7679, 0.0498, 0.9355], ["O", 0.9438, 0.2592, 0.5863], ["Si", 0.6125, 0.0609, 0.4966], ["O", 0.7868, 0.1065, 0.8608], ["O", 0.1452, 0.0849, 0.4338], ["O", 0.7291, 0.8768, 0.8828], ["O", 0.5457, 0.0161, 0.9379], ["O", 0.3305, 0.9825, 0.9263], ["Si", 0.9607, 0.616, 0.7498], ["O", 0.3218, 0.9228, 0.4359], ["O", 0.3076, 0.0853, 0.4917], ["Si", 0.6794, 0.7638, 0.6255], ["Si", 0.6385, 0.1215, 0.9389], ["Si", 0.7328, 0.2365, 0.87], ["Si", 0.1829, 0.7358, 0.941], ["O", 0.3636, 0.5468, 0.6189], ["Si", 0.2056, 0.7261, 0.8545], ["Si", 0.2262, 0.6008, 0.4983], ["O", 0.4481, 0.0246, 0.6517], ["O", 0.0002, 0.0479, 0.613], ["Si", 0.8307, 0.4541, 0.4914], ["O", 0.1232, 0.611, 0.8646], ["O", 0.7946, 0.415, 0.6122], ["Si", 0.6213, 0.3076, 0.511], ["O", 0.6159, 0.0417, 0.5445], ["O", 0.0116, 0.4836, 0.5926], ["O", 0.8237, 0.7457, 0.8106], ["O", 0.586, 0.1387, 0.7125], ["O", 0.6887, 0.2595, 0.5498], ["O", 0.398, 0.4037, 0.4484], ["O", 0.9041, 0.9136, 0.4439], ["Si", 0.1474, 0.4608, 0.7487], ["O", 0.9206, 0.6672, 0.5548], ["O", 0.9349, 0.1852, 0.7394], ["O", 0.4131, 0.5072, 0.7738], ["O", 0.1413, 0.854, 0.9656], ["O", 0.0506, 0.6774, 0.9348], ["O", 0.8815, 0.3307, 0.7959], ["O", 0.626, 0.2136, 0.9026], ["O", 0.5354, 0.9705, 0.4719], ["O", 0.5382, 0.7482, 0.6259], ["O", 0.3591, 0.5601, 0.518], ["Si", 0.1074, 0.027, 0.6463], ["Hf", 0.0478, 0.9911, 0.8379], ["Si", 0.4734, 0.038, 0.8177], ["O", 0.1973, 0.562, 0.7791], ["Si", 0.7243, 0.905, 0.7044], ["O", 0.7751, 0.1029, 0.5993], ["O", 0.248, 0.7691, 0.8994], ["O", 0.2113, 0.2888, 0.4977], ["Si", 0.6025, 0.8622, 0.8604], ["O", 0.5021, 0.8306, 0.8944], ["O", 0.2029, 0.3891, 0.9493], ["O", 0.8987, 0.6383, 0.874]]}, "structure_after_r2scan": {"lattice_angstrom": [[11.355, 0.0, 0.0], [0.0, 11.355, 0.0], [0.0, 0.0, 33.214]], "sites_fractional": [["Ga", 0.0056, 0.0003, 0.415], ["In", 0.253, 0.2766, 0.4392], ["Ga", 0.0201, 0.4923, 0.4281], ["In", 0.2456, 0.7468, 0.426], ["Ga", 0.4644, 0.9799, 0.4216], ["In", 0.7689, 0.2792, 0.4254], ["Ga", 0.4748, 0.4953, 0.422], ["In", 0.7568, 0.7441, 0.4348], ["P", 0.1158, 0.3628, 0.385], ["P", 0.3827, 0.1404, 0.3872], ["P", 0.1126, 0.8624, 0.3789], ["P", 0.3778, 0.6306, 0.3808], ["P", 0.6152, 0.3808, 0.3838], ["P", 0.8808, 0.1341, 0.3828], ["P", 0.6086, 0.8579, 0.388], ["P", 0.8958, 0.6285, 0.3892], ["Ga", 0.0009, 0.2517, 0.3402], ["In", 0.2544, 0.0059, 0.3436], ["Ga", 0.9956, 0.7454, 0.3397], ["In", 0.2443, 0.4948, 0.3421], ["Ga", 0.5009, 0.2497, 0.3421], ["In", 0.741, 0.9934, 0.3439], ["Ga", 0.499, 0.748, 0.3401], ["In", 0.7557, 0.5057, 0.3431], ["P", 0.1144, 0.125, 0.2991], ["P", 0.3856, 0.375, 0.2991], ["P", 0.1144, 0.625, 0.2991], ["P", 0.3856, 0.875, 0.2991], ["P", 0.6144, 0.125, 0.2991], ["P", 0.8856, 0.375, 0.2991], ["P", 0.6144, 0.625, 0.2991], ["P", 0.8856, 0.875, 0.2991], ["Ga", 0.0, 0.0, 0.2564], ["In", 0.25, 0.25, 0.2564], ["Ga", 0.0, 0.5, 0.2564], ["In", 0.25, 0.75, 0.2564], ["Ga", 0.5, 0.0, 0.2564], ["In", 0.75, 0.25, 0.2564], ["Ga", 0.5, 0.5, 0.2564], ["In", 0.75, 0.75, 0.2564], ["P", 0.1144, 0.375, 0.2137], ["P", 0.3856, 0.125, 0.2137], ["P", 0.1144, 0.875, 0.2137], ["P", 0.3856, 0.625, 0.2137], ["P", 0.6144, 0.375, 0.2137], ["P", 0.8856, 0.125, 0.2137], ["P", 0.6144, 0.875, 0.2137], ["P", 0.8856, 0.625, 0.2137], ["Ga", 0.0, 0.25, 0.1709], ["In", 0.25, 0.0, 0.1709], ["Ga", 0.0, 0.75, 0.1709], ["In", 0.25, 0.5, 0.1709], ["Ga", 0.5, 0.25, 0.1709], ["In", 0.75, 0.0, 0.1709], ["Ga", 0.5, 0.75, 0.1709], ["In", 0.75, 0.5, 0.1709], ["P", 0.1144, 0.125, 0.1282], ["P", 0.3856, 0.375, 0.1282], ["P", 0.1144, 0.625, 0.1282], ["P", 0.3856, 0.875, 0.1282], ["P", 0.6144, 0.125, 0.1282], ["P", 0.8856, 0.375, 0.1282], ["P", 0.6144, 0.625, 0.1282], ["P", 0.8856, 0.875, 0.1282], ["Ga", 0.9982, 0.0055, 0.0875], ["In", 0.2545, 0.2438, 0.0844], ["Ga", 0.9996, 0.5003, 0.0859], ["In", 0.2515, 0.7466, 0.0849], ["Ga", 0.4964, 0.0003, 0.0867], ["In", 0.7527, 0.2486, 0.0838], ["Ga", 0.505, 0.4989, 0.0866], ["In", 0.754, 0.7443, 0.0826], ["P", 0.1223, 0.383, 0.0452], ["P", 0.3728, 0.1004, 0.0421], ["P", 0.1188, 0.8888, 0.0479], ["P", 0.3875, 0.6126, 0.0414], ["P", 0.6145, 0.3782, 0.0419], ["P", 0.8998, 0.1297, 0.0406], ["P", 0.6172, 0.8852, 0.0434], ["P", 0.8982, 0.6226, 0.0395], ["Ga", 0.027, 0.2559, 0.9996], ["In", 0.2152, 0.9932, 0.9875], ["Ga", 0.9865, 0.8003, 0.0035], ["In", 0.2391, 0.5047, 0.9951], ["Ga", 0.4953, 0.2336, 0.0094], ["In", 0.7688, 0.9982, 0.9996], ["Ga", 0.4692, 0.7784, 0.0134], ["In", 0.7777, 0.4755, 0.0001], ["O", 0.9279, 0.7493, 0.7455], ["O", 0.0108, 0.0427, 0.6888], ["Si", 0.8225, 0.9561, 0.486], ["O", 0.3846, 0.2843, 0.9733], ["O", 0.1617, 0.1791, 0.9743], ["Si", 0.8616, 0.3824, 0.9256], ["Si", 0.8895, 0.1128, 0.6994], ["Hf", 0.5059, 0.783, 0.7654], ["O", 0.8123, 0.2845, 0.8946], ["O", 0.6481, 0.2971, 0.8342], ["O", 0.8605, 0.1981, 0.6611], ["Si", 0.3599, 0.4349, 0.7336], ["Si", 0.6565, 0.4974, 0.6376], ["Hf", 0.7228, 0.7119, 0.5394], ["Si", 0.0023, 0.6163, 0.5734], ["O", 0.8298, 0.4398, 0.5364], ["O", 0.5464, 0.7661, 0.8236], ["Si", 0.6642, 0.5254, 0.7295], ["O", 0.7267, 0.5087, 0.8283], ["O", 0.5239, 0.181, 0.6053], ["Si", 0.4628, 0.0346, 0.6969], ["O", 0.7044, 0.8331, 0.6644], ["Si", 0.2939, 0.6174, 0.7863], ["O", 0.5243, 0.9908, 0.8503], ["O", 0.3134, 0.0629, 0.8433], ["O", 0.471, 0.1545, 0.7939], ["Si", 0.8601, 0.4032, 0.5834], ["Hf", 0.3503, 0.1704, 0.6213], ["O", 0.7145, 0.8489, 0.748], ["O", 0.1975, 0.6706, 0.9788], ["Hf", 0.3983, 0.6668, 0.5906], ["O", 0.7584, 0.4708, 0.9401], ["O", 0.4093, 0.5015, 0.6937], ["O", 0.1398, 0.5279, 0.463], ["O", 0.0183, 0.53, 0.723], ["O", 0.6858, 0.8154, 0.5838], ["Si", 0.8729, 0.1579, 0.6144], ["Si", 0.2253, 0.1786, 0.5252], ["Si", 0.2479, 0.0834, 0.8858], ["O", 0.3578, 0.0845, 0.7268], ["O", 0.7971, 0.573, 0.7265], ["Si", 0.9867, 0.5868, 0.8919], ["O", 0.7331, 0.0674, 0.48], ["Si", 0.7199, 0.3846, 0.804], ["O", 0.0618, 0.6979, 0.6072], ["O", 0.1124, 0.0619, 0.8811], ["Si", 0.1396, 0.8159, 0.6007], ["O", 0.5425, 0.9151, 0.71], ["Si", 0.8236, 0.6117, 0.8259], ["O", 0.9069, 0.944, 0.8821], ["O", 0.0986, 0.5922, 0.5379], ["O", 0.891, 0.4185, 0.4553], ["Si", 0.4531, 0.1794, 0.7465], ["O", 0.1156, 0.8359, 0.8357], ["Si", 0.056, 0.9766, 0.5289], ["O", 0.2921, 0.6724, 0.8315], ["O", 0.9145, 0.9827, 0.521], ["O", 0.0561, 0.3451, 0.7721], ["O", 0.2821, 0.2086, 0.9062], ["O", 0.5361, 0.6397, 0.5431], ["O", 0.126, 0.899, 0.6394], ["O", 0.7025, 0.6295, 0.6266], ["Si", 0.2192, 0.0041, 0.4637], ["O", 0.5081, 0.418, 0.5224], ["O", 0.6945, 0.3677, 0.4796], ["O", 0.7454, 0.8343, 0.4951], ["O", 0.2219, 0.412, 0.7244], ["O", 0.1048, 0.1066, 0.5373], ["O", 0.0822, 0.881, 0.5622], ["O", 0.9692, 0.4499, 0.9035], ["Si", 0.9557, 0.2457, 0.781], ["Si", 0.3954, 0.461, 0.6471], ["O", 0.0045, 0.1448, 0.8101], ["Si", 0.6292, 0.1462, 0.5774], ["O", 0.6261, 0.1593, 0.9844], ["O", 0.7781, 0.0209, 0.7022], ["O", 0.7576, 0.5999, 0.4847], ["Si", 0.468, 0.5508, 0.51], ["O", 0.1183, 0.9296, 0.4871], ["Si", 0.7736, 0.9786, 0.8869], ["O", 0.3814, 0.8509, 0.9742], ["O", 0.4251, 0.9318, 0.7839], ["O", 0.6579, 0.4144, 0.7613], ["O", 0.3059, 0.1935, 0.5639], ["O", 0.9224, 0.5668, 0.7938], ["O", 0.1881, 0.1215, 0.6394], ["Si", 0.2606, 0.2699, 0.9495], ["O", 0.274, 0.7824, 0.5887], ["O", 0.5812, 0.6345, 0.741], ["O", 0.9081, 0.3296, 0.9702], ["O", 0.6489, 0.4684, 0.6845], ["O", 0.3479, 0.7186, 0.7577], ["O", 0.2282, 0.725, 0.4853], ["O", 0.8441, 0.8421, 0.9879], ["Si", 0.4158, 0.9112, 0.931], ["O", 0.5202, 0.4873, 0.6216], ["O", 0.3546, 0.3275, 0.6449], ["O", 0.5448, 0.2006, 0.4854], ["O", 0.8972, 0.9331, 0.7937], ["Si", 0.8367, 0.822, 0.7745], ["O", 0.5099, 0.5916, 0.4661], ["O", 0.4268, 0.3136, 0.7391], ["O", 0.7376, 0.0334, 0.9334], ["O", 0.9063, 0.2704, 0.5864], ["Si", 0.593, 0.0675, 0.4962], ["O", 0.7451, 0.0922, 0.8584], ["O", 0.1367, 0.0868, 0.4343], ["O", 0.6877, 0.867, 0.8801], ["O", 0.5105, 0.0122, 0.9406], ["O", 0.2949, 0.9862, 0.9217], ["Si", 0.9201, 0.6062, 0.7463], ["O", 0.3119, 0.9214, 0.4384], ["O", 0.295, 0.0866, 0.4932], ["Si", 0.6466, 0.7627, 0.6273], ["Si", 0.612, 0.109, 0.9393], ["Si", 0.7023, 0.2238, 0.8711], ["Si", 0.137, 0.7365, 0.9415], ["O", 0.313, 0.5528, 0.6223], ["Si", 0.178, 0.7225, 0.8553], ["Si", 0.1951, 0.5973, 0.5022], ["O", 0.4201, 0.0282, 0.652], ["O", 0.9758, 0.0601, 0.612], ["Si", 0.8002, 0.465, 0.4903], ["O", 0.0937, 0.6073, 0.8612], ["O", 0.7445, 0.4152, 0.6116], ["Si", 0.5934, 0.3122, 0.5109], ["O", 0.5932, 0.0449, 0.5439], ["O", 0.9632, 0.4946, 0.595], ["O", 0.7792, 0.7353, 0.808], ["O", 0.5559, 0.1371, 0.7143], ["O", 0.6632, 0.2612, 0.5489], ["O", 0.3851, 0.3918, 0.4467], ["O", 0.8851, 0.9191, 0.4439], ["Si", 0.1124, 0.4588, 0.7507], ["O", 0.8834, 0.6763, 0.5543], ["O", 0.9058, 0.1899, 0.7391], ["O", 0.3773, 0.5037, 0.7761], ["O", 0.0927, 0.8623, 0.9605], ["O", 0.015, 0.6648, 0.9319], ["O", 0.845, 0.3196, 0.7993], ["O", 0.5977, 0.2052, 0.9046], ["O", 0.5247, 0.9705, 0.4716], ["O", 0.5051, 0.7484, 0.6271], ["O", 0.3276, 0.5617, 0.5239], ["Si", 0.0802, 0.0339, 0.6458], ["Hf", 0.0146, 0.9848, 0.8371], ["Si", 0.4303, 0.034, 0.8165], ["O", 0.1628, 0.5653, 0.7791], ["Si", 0.6903, 0.9114, 0.7046], ["O", 0.7494, 0.1038, 0.5987], ["O", 0.2178, 0.7535, 0.9021], ["O", 0.1951, 0.2898, 0.4975], ["Si", 0.5569, 0.8544, 0.8608], ["O", 0.4664, 0.8205, 0.8983], ["O", 0.2002, 0.3973, 0.948], ["O", 0.869, 0.6356, 0.871]]}, "definitions": "The barrier for holes is the channel's valence edge less the insulator's, and that for electrons is the insulator's conduction edge less the channel's. By our own rule, the glass's valence edge passes over one filled level for every 20 anions, which in oxides usually puts it 0.2 to 0.7 eV under the highest, and with nitrogen can put it further. Its conduction edge passes over up to as many empty levels that are spread over fewer than ten atoms.", "run_times": ["r²SCAN and HSE06 on the channel's crystal in our DFT code (8 atoms): 85 s on 16 vCPUs (Intel Xeon).", "melt, quench and vibrations of the glass with PET-MAD, 6 runs (114 atoms): 2,569 to 2,647 s each on 4 vCPUs (AMD EPYC).", "r²SCAN relaxation of the glass in our DFT code, 6 runs (114 atoms): 123 to 323 s each on 16 vCPUs (AMD EPYC, Intel Xeon).", "levels of the glass in our DFT code, once with HSE06 and twice with dielectric-dependent PBE0, 6 runs (114 atoms): 223 to 369 s each on 16 vCPUs (AMD EPYC, Intel Xeon).", "melt and quench of the insulator on the channel with PET-MAD, 10 runs (244 atoms): 662 to 1,452 s each on 16 vCPUs (AMD EPYC, Intel Xeon).", "r²SCAN relaxation of the stack in our DFT code, 10 runs (244 atoms): 157 to 298 s each on 16 vCPUs (AMD EPYC)."]}